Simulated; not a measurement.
{"formula": "WMo15", "space_group": "Cmmm", "property": "relaxed structure and formation energy", "method": {"name": "r²SCAN", "program": "dft", "known_error": "On alloys and other crystals with few anions or none in our tests, it missed measured formation enthalpies by 0.05 eV per atom and volumes by 1.5% on average. Its competing phases and elements may have used any of our builds. Put on one zero, their energies agreed within 0.13 meV per atom in nine of ten, but about one magnetic run in fifty ended in another state."}, "notes": ["A learned potential took the relaxation's first steps, and DFT finished it. No distortion of lower symmetry was looked for, except any that an order of spins or orbitals brings, so the crystal may be unstable against one.", "The values with spin–orbit coupling rest on a further run, with no atom moved. All the others leave it out.", "The hull is built from a list of measured and predicted phases of these elements, in the same method. Most of those were relaxed by a learned potential and then loosely by DFT, which in a few left the potential's cell as it was.", "In our tests the cohesive energies of 22 transition metals missed by 0.4 eV per atom on average, and a compound carries its elements' errors in proportion.", "The states at the Fermi level are averaged over about 0.1 eV.", "A label such as Mo1 counts that element's sites, in the structure's order.", "The formation energy is relative to bcc W and bcc Mo.", "Our list of phases has no other structure of this formula, so none was compared."], "structure": {"cell": {"a": 6.304, "b": 8.916, "c": 8.915}, "sites": [["W", "2a", 0, 0, 0], ["Mo", "2b", 0.5, 0, 0], ["Mo", "2c", 0.5, 0, 0.5], ["Mo", "2d", 0, 0, 0.5], ["Mo", "4e", 0.25, 0.25, 0], ["Mo", "4f", 0.25, 0.25, 0.5], ["Mo", "8n", 0, 0.2496, 0.2501], ["Mo", "8o", 0.2502, 0, 0.2501]], "relaxed_in": "r²SCAN", "before_relaxation": {"source": "a guess, made by putting other elements into another crystal's structure, and relaxing or resizing it with learned potentials", "space_group": "Cmmm", "cell": {"a": 6.326, "b": 8.942, "c": 8.953}, "sites": [["W", "2a", 0, 0, 0], ["Mo", "2b", 0.5, 0, 0], ["Mo", "2c", 0.5, 0, 0.5], ["Mo", "2d", 0, 0, 0.5], ["Mo", "4e", 0.25, 0.25, 0], ["Mo", "4f", 0.25, 0.25, 0.5], ["Mo", "8n", 0, 0.2492, 0.2495], ["Mo", "8o", 0.25, 0, 0.2502]]}}, "values": {"formation_energy_eV_per_atom": 0.002, "energy_above_hull_meV_per_atom": 3, "cohesive_energy_eV_per_atom": 5.77, "band_gap_eV": 0.0, "states_at_fermi_level_per_eV_per_atom": 0.53, "unenhanced_sommerfeld_coefficient_mJ_per_K2_per_mol_of_atoms": 1.26, "density_g_per_cm3": 10.76, "volume_Å3_per_atom": 15.66, "magnetic_order": "none", "formation_energy_with_spin_orbit_eV_per_atom": 0.004, "band_gap_with_spin_orbit_eV": 0.0, "states_at_fermi_level_with_spin_orbit_per_eV_per_atom": 0.53, "dimensions_of_bonding": 3, "is_polar": false, "nearest_neighbours_Å": {"Mo–Mo": 2.73, "W–Mo": 2.73}, "neighbours": {"W": "14 Mo (8 at 2.73 and 6 at 3.15 Å)", "Mo1": "12 Mo (8 at 2.73 and 4 at 3.16 Å) and 2 W at 3.15 Å", "Mo2, Mo3 and Mo5": "14 Mo (8 at 2.73 and 6 at 3.15 Å)", "Mo4": "2 W at 2.73 Å and 12 Mo (6 at 2.73 and 6 at 3.15 Å)", "Mo6": "13 Mo (8 at 2.73, 4 at 3.15 and 1 at 3.16 Å) and 1 W at 3.15 Å", "Mo7": "13 Mo (7 at 2.73 and 6 at 3.15 Å) and 1 W at 2.73 Å"}, "lowest_mixture_of_other_formulas": [{"formula": "Mo", "share_of_atoms": 0.875}, {"formula": "WMo", "space_group": "Pm-3m", "share_of_atoms": 0.125, "formation_energy_eV_per_atom": -0.008, "structure_is_from": "OQMD"}], "energy_above_that_mixture_meV_per_atom": 3}, "notes_on_the_results": {"notes": ["The relaxed crystal is itself among the listed phases, one built by analogy with a form of VWMo₁₄.", "No lower state came from starting with parallel spins."]}, "run_times": {"relaxation_and_ground_state": ["The learned potential PET-MAD, first guess at the structure, which DFT may not use (16 atoms): 15 s on 4 vCPUs (AMD EPYC).", "r²SCAN single point, 2 runs (16 atoms): 13 s (144 k-points, light settings) and 18 s (48 k-points, spin-polarised) on 4 vCPUs (AMD EPYC).", "r²SCAN single point, 3 runs (16 atoms): from 8 s (144 k-points, spin-polarised, light settings) to 20 s (864 k-points) on 16 vCPUs (AMD EPYC), summing to 40 s.", "r²SCAN relaxation, 2 runs (16 atoms): 12 s (144 k-points, 5 steps) and 28 s (864 k-points, 4 steps) on 16 vCPUs (AMD EPYC).", "r²SCAN single point with band energies (16 atoms, 245 k-points, bands at 154 k-points): 19 s on 16 vCPUs (AMD EPYC).", "r²SCAN single point with density of states (16 atoms, 108 k-points, 864-point k-mesh for the density of states): 20 s on 16 vCPUs (AMD EPYC).", "r²SCAN+SOC single point with density of states (16 atoms, 108 k-points, 864-point k-mesh for the density of states): 54 s on 16 vCPUs (AMD EPYC).", "Together these used 49 vCPU-minutes."]}}